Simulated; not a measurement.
{"material": "amorphous SiO₂/largely crystalline HfO₂ with an oxide layer of 50% Be and 50% Nb", "family": "dipole layers between amorphous silica and largely crystalline hafnia", "design": {"dopant": "Nb", "codopant": "Be", "share": 50}, "added_cations_1e14_per_cm2": {"Be": 3.63, "Nb": 3.63}, "method": "Learned potentials made this structure. NEP89 quenched the two films, and PET-MAD relaxed them, and then, with every mass set to 25 u, melted the middle of the stack at 5000 K, held it at 3200 K for 4.5 ps, cooled it to 1400 K in 9 ps and then to 100 K, and relaxed it. r²SCAN at 500 eV (PAW, Γ point, dipole correction) then relaxed it for up to 12 steps, towards 0.12 eV/Å. Atoms tagged 0 stayed where the potentials put them, and those tagged 2 moved as one body. The undoped stacks' and crystalline oxides' values were calculated beforehand in the DFT code, with the same PAW files. A threshold shift is the vacuum step of a blank, which is the same stack with a layer of HfO₂, less this stack's.", "check_against_measurements": "This method missed its check: for six elements, differences between mean shifts were 0.32 V off, where 0.25 was allowed and predicting no change gives 0.44. That supports a large change's direction, and not its size. The other quantities are unchecked. No measured shift was compared for Be. No measured shift was compared for Nb.", "limits": "There is no silicon channel, gate metal or fixed charge, and the layer was put at the interface by hand. The potentials have no explicit long-range electrostatics. PET-MAD's energies favour large dipoles more than r²SCAN's do, so it probably exaggerates differences between layers. The slab's free faces can set its gap. The melt's height is fixed by an assumed volume for each oxide, which the added thickness mostly repeats.", "note": "This is one small glass. Its step scatters from glass to glass by 0.6 to 1.2 V, depending on the layer, so only the mean of many is a prediction. A state's shares are as the DFT code divides it among the atoms, and another division would give other shares.", "zero_of_the_shifts": "The blank only adds HfO₂ to HfO₂, which should shift nothing, yet its vacuum step lies 0.26 ± 0.05 V from that of the stack with no layer, for an unknown cause. So the zero of these shifts is unsure by about that much, and those from the blank were mostly more negative than the measured ones. This layer's mean shift is negative from the blank and positive from the stack with no layer, so the calculation doesn't show which way it moves a threshold.", "threshold_shift_of_all_cells_V": {"mean": -0.103, "standard_error": 0.074, "cells": 126, "mean_from_the_stack_with_no_layer": 0.166}, "r2SCAN": {"vacuum_step_hafnia_less_silica_eV": -2.411, "slab_gap_eV": 3.276, "highest_filled_state_shares": {"Si": 0.02, "O": 0.95, "Hf": 0.0, "Nb": 0.01, "Be": 0.02}, "lowest_empty_state_shares": {"Si": 0.01, "O": 0.32, "Hf": 0.07, "Nb": 0.61, "Be": 0.0}, "threshold_shift_V": 0.106, "largest_force_left_eV_per_angstrom": 0.085, "dopants": {"Be": {"effective_coordination_number": 2.87, "oxygen_bond_angstrom": 1.543, "share_of_its_oxygens_on_Si": 0.89, "share_of_its_oxygens_on_Hf": 0.11}, "Nb": {"effective_coordination_number": 4.66, "oxygen_bond_angstrom": 1.926, "share_of_its_oxygens_on_Si": 0.33, "share_of_its_oxygens_on_Hf": 0.62}}, "Si_O_Si_bridges": 38, "oxygens_on_one_Si": 20, "O_O_bonds": 0}, "structure_from_the_learned_potentials": {"cell_angstrom": [10.5, 10.5, 29.0], "elements": "Si O Si Si Si O O Si O O Si O O O O O Si O Si O O O O Si O Si Si O O O O Si O O O Si Si Si O O O Si Si Si Si O Si O O O O O O Si O O Si O O O O O O O O O Si O O Si O O Hf Hf O O O O Hf O Hf O O O O O O O Hf O O O O Hf Hf O O O Hf Hf O O Hf Hf O O O Hf O O O O O O O Hf Hf O Hf O O O O O O O O Hf O Hf O Hf Hf O O Hf O Hf O Hf O Hf Hf O Nb O O O O Nb Be O Nb O O O O O Be O Be Nb O O Be O", "tags": "0001010000011000011101010110001101000011101101101010110000110100111010112122212111221112112122221221222122112211222122111122111212112112212211111111111111111111111111", "positions_angstrom": [[4.517, 4.554, 6.354], [3.075, 4.313, 7.047], [4.161, 9.939, 6.371], [8.099, 8.215, 15.336], [8.043, 7.101, 6.437], [4.366, 0.775, 10.369], [4.951, 3.144, 5.697], [3.866, 0.668, 8.852], [1.1, 3.578, 8.714], [8.564, 9.489, 8.802], [5.426, 1.963, 6.714], [0.351, 9.876, 12.953], [8.084, 3.565, 15.944], [9.339, 2.092, 8.442], [1.422, 2.11, 6.607], [8.844, 5.83, 5.84], [1.598, 0.598, 7.187], [8.015, 1.869, 13.806], [5.726, 0.729, 11.25], [4.372, 7.857, 11.301], [9.036, 8.365, 6.499], [9.535, 6.968, 12.486], [6.899, 2.22, 7.28], [4.367, 8.984, 12.464], [2.257, 0.732, 8.666], [5.009, 6.361, 11.299], [8.408, 10.28, 10.235], [7.51, 6.721, 7.934], [4.508, 1.939, 8.068], [8.569, 0.456, 6.545], [3.866, 5.376, 11.926], [1.817, 10.006, 13.506], [5.689, 4.797, 7.461], [2.564, 3.659, 13.542], [2.621, 10.382, 6.152], [6.006, 6.187, 8.233], [9.541, 4.578, 6.556], [8.461, 1.982, 7.061], [4.51, 8.386, 13.957], [5.588, 6.042, 9.801], [8.624, 9.211, 11.467], [9.264, 9.726, 7.335], [6.466, 2.415, 13.661], [2.692, 5.201, 13.081], [1.624, 3.633, 7.161], [7.644, 8.168, 13.79], [10.368, 5.848, 13.206], [5.227, 0.574, 5.899], [6.3, 6.368, 12.291], [0.638, 4.596, 6.296], [0.334, 2.896, 15.746], [5.017, 7.252, 7.512], [2.04, 1.072, 14.077], [4.846, 1.867, 16.299], [9.304, 4.631, 8.189], [4.519, 5.859, 5.363], [5.155, 7.275, 5.886], [0.322, 10.137, 7.38], [9.588, 0.77, 10.909], [5.63, 9.956, 12.224], [6.736, 7.377, 5.502], [1.233, 5.542, 12.399], [4.384, 8.617, 5.464], [4.37, 9.854, 8.01], [2.963, 9.8, 12.369], [9.796, 3.43, 10.636], [3.301, 7.8, 14.881], [8.979, 3.137, 6.039], [2.96, 6.315, 14.287], [10.008, 3.449, 9.074], [5.895, 2.019, 12.199], [0.346, 5.996, 14.762], [3.741, 2.87, 22.117], [1.831, 6.524, 19.415], [8.984, 1.459, 21.632], [3.743, 1.497, 23.591], [1.993, 3.988, 21.815], [5.442, 4.614, 18.067], [0.242, 2.873, 22.112], [7.433, 5.19, 19.386], [1.959, 0.882, 19.606], [9.67, 8.473, 15.785], [5.489, 1.459, 21.631], [3.738, 6.757, 23.562], [8.792, 10.249, 17.995], [0.252, 7.789, 19.99], [0.175, 10.471, 19.591], [1.996, 9.244, 21.803], [5.575, 1.118, 19.508], [7.165, 2.565, 19.836], [7.241, 4.318, 23.636], [9.099, 2.505, 18.136], [3.738, 4.315, 23.637], [0.244, 8.127, 22.083], [5.489, 5.466, 23.201], [8.99, 3.984, 21.82], [5.585, 1.811, 14.88], [3.747, 9.553, 23.621], [8.994, 0.203, 23.209], [7.217, 8.963, 18.3], [5.489, 3.985, 21.825], [0.243, 4.318, 23.63], [7.244, 8.124, 22.087], [5.642, 6.211, 19.52], [0.24, 6.757, 23.555], [5.487, 6.712, 21.609], [3.9, 2.705, 19.782], [9.087, 6.406, 19.562], [5.498, 9.242, 21.806], [1.993, 6.717, 21.605], [3.827, 3.166, 16.489], [3.814, 0.114, 19.792], [7.238, 1.499, 23.592], [0.245, 9.555, 23.621], [0.243, 1.498, 23.582], [8.932, 1.072, 19.547], [3.745, 8.125, 22.085], [7.238, 6.758, 23.564], [7.423, 3.668, 17.946], [2.115, 9.703, 18.258], [7.083, 8.954, 16.287], [8.923, 7.671, 18.039], [8.985, 6.714, 21.606], [7.248, 9.554, 23.626], [1.012, 7.29, 17.609], [3.478, 7.924, 19.731], [3.583, 8.037, 16.492], [1.993, 5.466, 23.194], [7.285, 7.683, 20.012], [7.238, 2.871, 22.118], [0.281, 2.488, 20.051], [0.074, 9.245, 17.806], [8.991, 5.465, 23.196], [6.49, 4.02, 13.74], [0.589, 0.157, 16.495], [5.496, 0.203, 23.21], [1.997, 1.461, 21.63], [0.292, 3.66, 18.421], [8.993, 9.242, 21.804], [1.996, 0.203, 23.207], [1.996, 4.84, 17.955], [1.854, 1.475, 16.097], [10.044, 6.529, 16.412], [3.696, 5.414, 19.642], [3.904, 8.989, 18.129], [6.992, 0.545, 10.247], [5.491, 6.141, 15.116], [8.116, 6.517, 15.557], [7.187, 10.467, 19.87], [6.809, 5.869, 14.078], [8.511, 8.043, 12.515], [5.514, 7.597, 18.188], [9.309, 3.082, 14.578], [9.207, 4.646, 13.526], [5.466, 10.074, 18.079], [0.074, 2.402, 12.991], [0.287, 5.183, 19.828], [2.068, 8.864, 14.637], [1.595, 2.501, 13.371], [9.388, 5.055, 17.729], [9.843, 10.125, 11.96], [3.657, 3.918, 18.315], [5.919, 2.07, 17.564], [3.752, 0.68, 16.472], [9.966, 2.25, 11.541], [1.902, 2.262, 18.079]]}, "structure_after_r2SCAN": {"cell_angstrom": [10.5, 10.5, 29.0], "elements": "Si O Si Si Si O O Si O O Si O O O O O Si O Si O O O O Si O Si Si O O O O Si O O O Si Si Si O O O Si Si Si Si O Si O O O O O O Si O O Si O O O O O O O O O Si O O Si O O Hf Hf O O O O Hf O Hf O O O O O O O Hf O O O O Hf Hf O O O Hf Hf O O Hf Hf O O O Hf O O O O O O O Hf Hf O Hf O O O O O O O O Hf O Hf O Hf Hf O O Hf O Hf O Hf O Hf Hf O Nb O O O O Nb Be O Nb O O O O O Be O Be Nb O O Be O", "tags": "0001010000011000011101010110001101000011101101101010110000110100111010112122212111221112112122221221222122112211222122111122111212112112212211111111111111111111111111", "positions_angstrom": [[4.517, 4.554, 6.354], [3.075, 4.313, 7.047], [4.161, 9.939, 6.371], [8.28, 7.943, 15.206], [8.043, 7.101, 6.437], [4.349, 0.723, 10.374], [4.951, 3.144, 5.697], [3.866, 0.668, 8.852], [1.1, 3.578, 8.714], [8.564, 9.489, 8.802], [5.426, 1.963, 6.714], [0.353, 9.63, 12.924], [8.203, 3.263, 15.844], [9.339, 2.092, 8.442], [1.422, 2.11, 6.607], [8.844, 5.83, 5.84], [1.598, 0.598, 7.187], [8.146, 1.659, 13.657], [5.713, 0.597, 11.222], [4.409, 7.626, 11.26], [9.036, 8.365, 6.499], [9.653, 6.707, 12.276], [6.899, 2.22, 7.28], [4.389, 8.776, 12.381], [2.257, 0.732, 8.666], [5.082, 6.154, 11.266], [8.414, 10.198, 10.246], [7.51, 6.721, 7.934], [4.508, 1.939, 8.068], [8.569, 0.456, 6.545], [3.982, 5.109, 11.849], [1.844, 9.73, 13.416], [5.689, 4.797, 7.461], [2.675, 3.392, 13.455], [2.621, 10.382, 6.152], [6.006, 6.187, 8.233], [9.541, 4.578, 6.556], [8.461, 1.982, 7.061], [4.568, 8.191, 13.873], [5.639, 5.913, 9.772], [8.672, 9.07, 11.416], [9.264, 9.726, 7.335], [6.587, 2.196, 13.599], [2.788, 4.927, 12.969], [1.624, 3.633, 7.161], [7.829, 7.911, 13.666], [10.461, 5.584, 13.025], [5.227, 0.574, 5.899], [6.405, 6.16, 12.208], [0.638, 4.596, 6.296], [0.461, 2.662, 15.684], [5.017, 7.252, 7.512], [2.118, 0.802, 13.954], [4.971, 1.511, 16.179], [9.304, 4.631, 8.189], [4.519, 5.859, 5.363], [5.155, 7.275, 5.886], [0.322, 10.137, 7.38], [9.595, 0.672, 10.929], [5.616, 9.789, 12.145], [6.736, 7.377, 5.502], [1.34, 5.243, 12.251], [4.384, 8.617, 5.464], [4.37, 9.854, 8.01], [2.954, 9.525, 12.252], [9.81, 3.369, 10.644], [3.376, 7.534, 14.761], [8.979, 3.137, 6.039], [3.05, 6.058, 14.158], [10.008, 3.449, 9.074], [5.92, 1.87, 12.174], [0.452, 5.742, 14.578], [3.884, 2.412, 21.967], [1.97, 6.125, 19.255], [9.128, 1.001, 21.482], [3.886, 1.04, 23.442], [2.137, 3.53, 21.665], [5.562, 4.246, 17.924], [0.386, 2.415, 21.963], [7.569, 4.795, 19.239], [2.098, 0.482, 19.45], [9.849, 8.178, 15.672], [5.633, 1.001, 21.481], [3.882, 6.299, 23.412], [8.944, 9.895, 17.85], [0.394, 7.366, 19.851], [0.316, 10.069, 19.46], [2.139, 8.786, 21.653], [5.717, 0.708, 19.371], [7.299, 2.154, 19.714], [7.385, 3.86, 23.486], [9.217, 2.158, 18.013], [3.881, 3.857, 23.488], [0.388, 7.67, 21.934], [5.633, 5.008, 23.051], [9.133, 3.527, 21.671], [5.762, 1.484, 14.795], [3.891, 9.096, 23.472], [9.138, -0.255, 23.059], [7.372, 8.592, 18.158], [5.633, 3.528, 21.675], [0.387, 3.86, 23.48], [7.388, 7.666, 21.938], [5.769, 5.826, 19.352], [0.384, 6.3, 23.405], [5.63, 6.255, 21.459], [4.046, 2.29, 19.663], [9.231, 6.017, 19.398], [5.642, 8.784, 21.656], [2.137, 6.259, 21.455], [3.948, 2.808, 16.343], [3.958, -0.306, 19.64], [7.382, 1.042, 23.443], [0.389, 9.097, 23.472], [0.387, 1.041, 23.432], [9.081, 0.69, 19.395], [3.889, 7.667, 21.935], [7.382, 6.3, 23.414], [7.532, 3.291, 17.827], [2.256, 9.313, 18.134], [7.255, 8.668, 16.155], [9.08, 7.32, 17.897], [9.129, 6.256, 21.456], [7.391, 9.096, 23.477], [1.158, 6.919, 17.467], [3.642, 7.504, 19.587], [3.683, 7.705, 16.37], [2.136, 5.008, 23.044], [7.431, 7.268, 19.857], [7.382, 2.413, 21.968], [0.423, 2.074, 19.887], [0.234, 8.906, 17.641], [9.134, 5.007, 23.046], [6.59, 3.79, 13.739], [0.758, -0.084, 16.43], [5.64, -0.255, 23.06], [2.141, 1.003, 21.48], [0.425, 3.286, 18.254], [9.137, 8.785, 21.654], [2.14, -0.254, 23.057], [2.15, 4.471, 17.804], [2.006, 1.223, 15.962], [10.191, 6.195, 16.27], [3.831, 4.997, 19.523], [4.056, 8.62, 18.008], [6.99, 0.432, 10.246], [5.615, 5.984, 14.979], [8.256, 6.254, 15.444], [7.336, 10.062, 19.726], [6.937, 5.646, 13.973], [8.651, 7.811, 12.365], [5.667, 7.224, 18.026], [9.438, 2.85, 14.47], [9.284, 4.408, 13.405], [5.615, 9.704, 17.922], [0.189, 2.202, 12.91], [0.432, 4.776, 19.676], [2.126, 8.59, 14.545], [1.71, 2.245, 13.263], [9.553, 4.722, 17.582], [9.859, 9.997, 11.947], [3.781, 3.518, 18.202], [6.023, 1.711, 17.456], [3.871, 0.328, 16.331], [10.004, 2.142, 11.482], [2.086, 1.929, 17.97]]}, "run_times": ["melt and quench of 2 cells with the learned potential PET-MAD, 64 runs (166 atoms): 3,505 to 8,430 s each on 4 vCPUs (AMD EPYC).", "r²SCAN relaxation, 128 runs (166 atoms): 115 to 928 s each on 16 vCPUs (AMD EPYC, Intel Xeon).", "HSE06 single point, 4 runs (166 atoms): 408 to 660 s each on 16 vCPUs (AMD EPYC, Intel Xeon)."]}